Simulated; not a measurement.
{"material": "amorphous Si₇₈N₁₀C₇H₅ at 2.348 g/cm³", "family": "covalent amorphous films", "design": {"base": "Si", "second": "H", "second_percent": 5, "third": "C", "third_percent": 7, "fourth": "N", "fourth_percent": 10, "packing": 97}, "nominal_atomic_percent": {"C": 7.0, "H": 5.0, "N": 10.0, "Si": 78.0}, "method": "One cell of this glass, which learned potentials quenched from the melt and DFT then relaxed. One cell's values scatter about the glass's. Springs hindered gas molecules from forming while it was hot, and where there is Si they also hinder any O from bonding to C or H. The density is an input. So fast a quench leaves far more dangling bonds than a real film has, and the composition may really crystallise or unmix. VASP then calculated the cells in r²SCAN+rVV10 at one k-point, without spin. A cell counts as relaxed if no force is over 0.15 eV/Å. A learned potential proposes how the ions follow a strain or a field, and directions in which it slides are pinned. That can leave one cell's modulus a fifth too high. The moduli are Voigt's averages, an upper bound. Neighbours are counted within 0.4 Å of the sum of their covalent radii but not across four-membered rings, and their means are over the atoms other than hydrogen. The mean bond length averages each kind of bond's median, and leaves out bonds to hydrogen. The formation energy is from the elements' crystals and molecules, whose runs had their own cutoff and k-meshes, with no correction. The electrons' responses are plain r²SCAN's. The spectrum is of independent electrons on a finer mesh, with the empty bands raised by HSE06's shift. The index is at 633 nm, from ε∞ in a finite field, with that spectrum's dispersion. A defect's absorption can pull a cell's index below √ε∞.", "check_against_measurements": {"summary": "Against measurements on deposited films, at their measured densities, this method's mean error, and its root-mean-square error in a change, were: Young's modulus 15% high and 31% (9 cases, and 4 with no value); index 31% high and 76% (10 cases, and 7 with no value); dielectric constant κ 4% low and 23% (13 cases, and 1 with no value). Over amorphous materials of all sorts, they were 1% high and 2% for 50 bond lengths, and 1% high and 13% for 53 coordination numbers. The index did no better than predicting no change. No formation energy or thermal conductivity was compared.", "properties": {"Young's modulus": {"bar": "missed, with an error in a change of 31%, against a bar of 22% and 143% for predicting no change", "least_change_taken_as_resolved": "37%"}, "dielectric constant κ": {"bar": "missed, with an error in a change of 23%, against a bar of 15% and 40% for predicting no change", "least_change_taken_as_resolved": "27%"}, "mean bond length": {"bar": "missed, with an error in a change of 2.7% among films, against a bar of 2% and 22% for predicting no change", "least_change_taken_as_resolved": "4%"}, "mean coordination number": {"bar": "missed, with an error in a change of 13% (15% among films), against a bar of 10% and 69% for predicting no change", "least_change_taken_as_resolved": "17%"}}, "failed": {"refractive index": "an error in a change of 76%, against a bar of 3.5% and 18% for predicting no change"}}, "atoms_in_the_cell": {"C": 7, "H": 5, "N": 11, "Si": 81}, "density_g_per_cm3": 2.348, "youngs_modulus_gpa": 132.269, "mean_coordination": 3.869, "mean_bond_length_angstrom": 2.193, "formation_energy_ev_per_atom": 0.039, "pressure_gpa": -1.618, "bulk_modulus_gpa": 80.328, "shear_modulus_gpa": 53.963, "failures": [], "structure_from_the_learned_potential": {"cubic_cell_side_angstrom": 12.121, "positions_angstrom": {"C": [[11.203, 7.986, 5.528], [9.607, 9.003, 8.207], [8.877, 3.373, 0.665], [6.583, 3.491, 10.605], [7.415, 6.027, 11.961], [8.055, 10.646, 2.072], [9.023, 10.416, 11.202]], "H": [[11.188, 11.088, 7.654], [5.145, 11.975, 4.732], [9.165, 5.328, 6.509], [7.365, 10.491, 4.685], [4.541, 3.619, 4.534]], "N": [[9.209, 8.275, 1.135], [2.924, 9.785, 8.003], [9.356, 4.75, 10.162], [11.247, 3.867, 2.591], [9.976, 5.956, 1.153], [0.496, 8.603, 7.636], [0.734, 10.646, 9.874], [9.601, 7.494, 10.631], [11.576, 4.021, 11.807], [10.887, 6.41, 8.336], [1.828, 8.53, 10.278]], "Si": [[1.744, 10.291, 4.854], [6.477, 5.715, 1.485], [7.033, 7.331, 5.985], [9.451, 4.05, 5.793], [8.086, 0.377, 2.326], [5.134, 11.237, 6.035], [5.978, 7.95, 2.217], [8.735, 0.412, 6.585], [1.227, 9.454, 1.432], [5.896, 6.638, 10.984], [1.219, 3.9, 11.975], [7.524, 3.611, 2.061], [2.46, 7.034, 10.759], [9.882, 10.566, 7.146], [9.46, 9.091, 10.044], [2.888, 11.073, 6.777], [7.802, 3.214, 4.402], [2.185, 6.151, 5.683], [11.033, 7.904, 7.471], [3.014, 6.513, 3.537], [9.457, 6.284, 9.315], [0.579, 4.399, 6.054], [9.661, 7.14, 2.432], [12.035, 5.076, 8.332], [9.04, 6.95, 0.055], [6.584, 0.255, 7.434], [11.433, 0.787, 0.88], [5.587, 2.286, 11.661], [6.669, 11.984, 9.726], [6.194, 8.369, 9.43], [11.795, 11.102, 4.14], [10.144, 2.172, 7.303], [0.94, 8.267, 5.925], [5.311, 8.936, 5.823], [1.882, 5.987, 0.636], [8.82, 0.221, 10.685], [6.06, 1.592, 1.761], [1.079, 7.289, 2.425], [12.078, 2.299, 2.56], [8.279, 9.756, 3.775], [1.713, 0.791, 7.695], [10.315, 9.632, 5.084], [4.559, 0.687, 10.335], [4.314, 8.409, 3.742], [11.388, 1.217, 4.465], [1.973, 2.322, 1.353], [4.586, 11.522, 1.658], [10.485, 4.317, 1.072], [5.882, 5.45, 6.901], [11.144, 4.643, 4.218], [5.708, 3.57, 5.465], [10.885, 3.805, 10.186], [6.434, 10.056, 1.228], [9.171, 1.466, 0.534], [11.462, 10.776, 1.84], [7.017, 10.049, 10.978], [4.238, 8.597, 7.87], [8.065, 7.761, 8.043], [4.998, 4.605, 10.345], [5.375, 2.235, 7.368], [0.229, 2.07, 6.401], [8.947, 1.135, 4.37], [1.442, 9.382, 8.833], [1.658, 9.943, 11.269], [4.057, 5.334, 1.724], [3.453, 1.944, 8.683], [7.736, 7.468, 3.736], [4.185, 3.016, 1.397], [2.813, 3.715, 10.119], [11.345, 6.959, 3.948], [3.717, 6.335, 7.423], [8.057, 4.341, 11.326], [3.02, 10.151, 2.861], [4.21, 7.449, 0.266], [2.171, 5.586, 8.983], [6.384, 3.812, 8.694], [0.549, 0.276, 9.665], [9.39, 9.974, 0.949], [1.408, 0.774, 11.831], [3.338, 11.479, 11.796], [10.548, 1.515, 9.562]]}}, "structure_relaxed_by_dft": {"cubic_cell_side_angstrom": 12.121, "positions_angstrom": {"C": [[11.205, 8.009, 5.498], [9.63, 9.029, 8.225], [8.88, 3.381, 0.676], [6.577, 3.512, 10.582], [7.415, 6.034, 11.932], [8.057, 10.658, 2.101], [9.027, 10.428, 11.211]], "H": [[11.206, 11.141, 7.682], [5.178, 11.975, 4.726], [9.176, 5.354, 6.525], [7.348, 10.459, 4.731], [4.524, 3.657, 4.609]], "N": [[9.208, 8.279, 1.147], [2.929, 9.796, 8.014], [9.368, 4.767, 10.161], [11.253, 3.875, 2.595], [9.962, 5.959, 1.157], [0.5, 8.614, 7.601], [0.732, 10.657, 9.863], [9.633, 7.509, 10.646], [11.57, 3.988, 11.799], [10.893, 6.421, 8.335], [1.771, 8.512, 10.254]], "Si": [[1.788, 10.304, 4.831], [6.461, 5.733, 1.462], [7.036, 7.313, 6.032], [9.44, 4.071, 5.803], [8.057, 0.4, 2.331], [5.146, 11.191, 6.004], [6.04, 7.934, 2.25], [8.717, 0.424, 6.583], [1.237, 9.444, 1.422], [5.883, 6.627, 10.942], [1.216, 3.85, 12.019], [7.497, 3.658, 2.064], [2.385, 7.021, 10.786], [9.908, 10.606, 7.163], [9.586, 9.116, 10.071], [2.9, 11.077, 6.775], [7.791, 3.243, 4.411], [2.196, 6.153, 5.659], [11.034, 7.915, 7.451], [2.997, 6.48, 3.492], [9.466, 6.309, 9.327], [0.577, 4.418, 6.051], [9.651, 7.146, 2.433], [12.031, 5.078, 8.323], [9.027, 6.962, 0.057], [6.572, 0.186, 7.454], [11.427, 0.765, 0.879], [5.568, 2.312, 11.689], [6.64, 11.974, 9.763], [6.191, 8.395, 9.443], [11.831, 11.104, 4.128], [10.14, 2.196, 7.282], [0.95, 8.289, 5.89], [5.281, 8.885, 5.809], [1.746, 5.961, 0.601], [8.803, 0.253, 10.69], [6.066, 1.654, 1.778], [1.06, 7.284, 2.416], [12.078, 2.297, 2.538], [8.308, 9.781, 3.817], [1.702, 0.791, 7.657], [10.325, 9.687, 5.088], [4.544, 0.704, 10.361], [4.305, 8.367, 3.71], [11.372, 1.213, 4.434], [1.991, 2.248, 1.384], [4.576, 11.539, 1.663], [10.478, 4.318, 1.069], [5.854, 5.402, 7.048], [11.13, 4.657, 4.221], [5.695, 3.55, 5.532], [10.876, 3.799, 10.181], [6.42, 10.044, 1.264], [9.167, 1.47, 0.547], [11.465, 10.753, 1.84], [7.014, 10.042, 11.011], [4.233, 8.6, 7.885], [8.068, 7.781, 8.077], [5.066, 4.605, 10.135], [5.379, 2.192, 7.421], [0.231, 2.073, 6.363], [8.928, 1.142, 4.363], [1.428, 9.381, 8.822], [1.676, 9.93, 11.253], [4.02, 5.355, 1.654], [3.428, 1.932, 8.687], [7.771, 7.49, 3.789], [4.166, 3.043, 1.387], [2.865, 3.71, 10.127], [11.33, 6.963, 3.933], [3.687, 6.347, 7.452], [8.063, 4.35, 11.329], [3.04, 10.13, 2.833], [4.172, 7.383, 0.233], [2.146, 5.56, 9.002], [6.677, 3.666, 8.624], [0.542, 0.282, 9.629], [9.388, 9.982, 0.972], [1.388, 0.761, 11.809], [3.344, 11.43, 11.782], [10.532, 1.519, 9.533]]}}, "run_times": ["melt and quenches on learned NEPs in LAMMPS, and an anneal on PET-MAD-S 1.6, 6 runs (101 to 108 atoms): 2,296 to 3,888 s each on 4 vCPUs (AMD EPYC, Intel Xeon).", "r²SCAN+rVV10 relaxation in VASP, 6 runs (101 to 108 atoms): 366 to 932 s each on 16 vCPUs (AMD EPYC, Intel Xeon).", "r²SCAN response to a field in VASP, with no result, 2 runs: 47 to 77 s each on 16 vCPUs (AMD EPYC, Intel Xeon).", "r²SCAN+rVV10 elastic constants in VASP, 6 runs (101 to 108 atoms): 689 to 1,655 s each on 16 vCPUs (AMD EPYC, Intel Xeon).", "HSE06 levels in VASP, 4 runs (104 to 108 atoms): 97 to 140 s each on 16 vCPUs (AMD EPYC).", "r²SCAN optical spectrum in VASP, 4 runs (104 to 108 atoms): 480 to 832 s each on 16 vCPUs (AMD EPYC, Intel Xeon).", "r²SCAN response to a field in VASP, 2 runs (105 to 108 atoms): 2,545 to 2,547 s each on 16 vCPUs (AMD EPYC).", "r²SCAN+rVV10 force constants in VASP, 2 runs (105 to 108 atoms): 626 to 728 s each on 16 vCPUs (AMD EPYC)."]}